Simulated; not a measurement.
{"material": "amorphous Hf₀.₇Nb₀.₃O₂.₁₅ on GaN", "family": "amorphous insulators on GaN and silicon carbide", "design": {"channel": "GaN", "host": "Hf", "guest": "Nb", "share": 0.3, "nitrogen": 0}, "what": "one cell of amorphous Hf₀.₇Nb₀.₃O₂.₁₅", "formula": "Hf23Nb10O71", "method": "Quenched from the melt with the learned potential PET-MAD, which also gave the vibrations, and relaxed with its cell in r²SCAN (our DFT code). The gap with vibrations is from one snapshot, so its difference from the gap at rest is noisy. A gap is at Γ. It passes over one filled level for every 20 anions, and up to as many empty ones that are spread over fewer than ten atoms. The optical permittivity is from r²SCAN in VASP.", "check_against_measurements": {"summary": "Barriers for holes were compared with 18 photoemission values from three groups, mostly of simple oxides on GaN. A change of insulator within one group's values was 0.63 eV off, against 1.03 eV for predicting no change, but among the metal oxides alone it was hardly better than predicting no change. Barriers for electrons failed the same check (1.6 eV off, no better than no change), and oxynitrides, the interface's own dipole and the other properties are unchecked.", "properties": {"barrier for holes": {"bar": "missed, with an error in a change of 0.63 eV, where 0.5 was allowed and predicting no change gives 1.03", "least_change_taken_as_resolved": "0.65 eV"}}, "failed": {"barrier for electrons": "an error in a change of 1.63 eV, against a bar of 0.50 and 1.60 for predicting no change"}}, "known_limit": "Against 12 measured cases on GaN and SiC, ten of this method's conduction edges were within about 0.8 eV, as often high as low. MgO's was about 3 eV too low, and that of an oxide of Al and Ti 1.5 eV too high. So a change in the barrier for electrons between insulators was no better than predicting none.", "caveats": ["By our own rule, a cell is partly crystallised if its cations' strongest Bragg peak is over half a perfect crystal's. Glassy ones have 0.15 to 0.4 of it, and some lie between.", "The hybrid's gaps of these glasses can miss those of real films by about 2 eV either way. Silica's is 9.9 eV against a measured 8.9 (Afanas'ev and Stesmans, 2000), and MgO's barriers on GaN are 2.3 eV for holes and 0.1 for electrons, against a measured 1.2 and 2.8 (Supardan and colleagues, 2019)."], "quench_ps": 13.8, "partly_crystallised": false, "density_g_cm3": 6.943, "optical_permittivity_zz": 4.07, "gap_ev": {"r2scan": 4.129, "hse06": 5.226, "dielectric_dependent_pbe0": 5.956, "dielectric_dependent_pbe0_with_vibrations": 5.572}, "cations": {"Hf": {"anions_around": 6.13, "median_bond_angstrom": 2.101}, "Nb": {"anions_around": 5.8, "median_bond_angstrom": 1.979}}, "largest_force_left_ev_angstrom": 0.33, "structure_from_learned_potential": {"lattice_angstrom": [[11.339, 0.0, 0.0], [0.0, 11.339, 0.0], [0.0, 0.0, 11.339]], "sites_fractional": [["O", 0.8783, 0.7894, 0.8195], ["O", 0.4039, 0.8983, 0.8643], ["Hf", 0.7904, 0.9434, 0.8417], ["O", 0.9491, 0.405, 0.1463], ["Hf", 0.5827, 0.8538, 0.5957], ["O", 0.8584, 0.5072, 0.3204], ["O", 0.3157, 0.4141, 0.6878], ["O", 0.0701, 0.7318, 0.1353], ["O", 0.0665, 0.1944, 0.756], ["O", 0.324, 0.7569, 0.0137], ["O", 0.9666, 0.1266, 0.15], ["O", 0.6626, 0.0888, 0.3508], ["Hf", 0.5331, 0.6672, 0.2591], ["O", 0.3574, 0.6068, 0.2294], ["O", 0.1261, 0.8648, 0.7054], ["Hf", 0.6592, 0.5484, 0.6956], ["Hf", 0.8177, 0.473, 0.9093], ["O", 0.5307, 0.6781, 0.0695], ["Nb", 0.6163, 0.4675, 0.4301], ["O", 0.9195, 0.2472, 0.3328], ["Hf", 0.5526, 0.4922, 0.0273], ["O", 0.1413, 0.3014, 0.3207], ["Hf", 0.0747, 0.0325, 0.6441], ["Hf", 0.2334, 0.2577, 0.7505], ["O", 0.5337, 0.3063, 0.0281], ["Nb", 0.2969, 0.8429, 0.4059], ["O", 0.4656, 0.7933, 0.3773], ["O", 0.3397, 0.1889, 0.8846], ["O", 0.252, 0.4531, 0.4857], ["O", 0.986, 0.1223, 0.5149], ["O", 0.2089, 0.9699, 0.489], ["O", 0.9259, 0.0266, 0.7518], ["O", 0.9572, 0.5731, 0.9856], ["Hf", 0.5625, 0.9558, 0.3086], ["O", 0.4714, 0.928, 0.1334], ["O", 0.8055, 0.1036, 0.915], ["Nb", 0.7754, 0.87, 0.1263], ["Hf", 0.3372, 0.0936, 0.5273], ["O", 0.5929, 0.4979, 0.2199], ["O", 0.5491, 0.4271, 0.5945], ["O", 0.8522, 0.9327, 0.2725], ["Hf", 0.81, 0.1163, 0.2613], ["Hf", 0.981, 0.7582, 0.6775], ["O", 0.2512, 0.0653, 0.7082], ["Hf", 0.3373, 0.3187, 0.0199], ["O", 0.185, 0.5685, 0.0144], ["O", 0.6803, 0.9277, 0.7098], ["Hf", 0.8567, 0.8351, 0.4331], ["O", 0.6383, 0.6279, 0.3961], ["O", 0.6997, 0.0304, 0.1283], ["O", 0.6438, 0.8082, 0.2248], ["O", 0.2669, 0.7132, 0.4967], ["Nb", 0.0918, 0.493, 0.8817], ["Hf", 0.2173, 0.574, 0.6201], ["O", 0.4468, 0.4647, 0.4054], ["O", 0.122, 0.8627, 0.9485], ["O", 0.7528, 0.2424, 0.1481], ["O", 0.138, 0.5475, 0.2471], ["O", 0.7475, 0.4923, 0.5438], ["Nb", 0.8978, 0.2101, 0.8084], ["O", 0.7564, 0.3064, 0.9019], ["O", 0.19, 0.2217, 0.5569], ["O", 0.5671, 0.0857, 0.8883], ["Nb", 0.395, 0.3623, 0.5483], ["Hf", 0.4297, 0.0659, 0.7879], ["O", 0.9677, 0.8945, 0.552], ["O", 0.4107, 0.2115, 0.6597], ["O", 0.6783, 0.8814, 0.4507], ["O", 0.9407, 0.6989, 0.3573], ["O", 0.8241, 0.5568, 0.7558], ["Hf", 0.9037, 0.562, 0.4873], ["O", 0.9846, 0.4028, 0.5196], ["Hf", 0.6648, 0.1842, 0.9974], ["Hf", 0.2374, 0.803, 0.8341], ["O", 0.0508, 0.631, 0.5745], ["Hf", 0.281, 0.4517, 0.3053], ["O", 0.2057, 0.369, 0.8952], ["Hf", 0.7645, 0.4028, 0.2125], ["O", 0.6574, 0.8579, 0.9719], ["O", 0.6828, 0.3396, 0.3607], ["O", 0.1064, 0.4724, 0.7224], ["Nb", 0.231, 0.6764, 0.1292], ["O", 0.8495, 0.7189, 0.124], ["O", 0.35, 0.3499, 0.1912], ["Nb", 0.0414, 0.2653, 0.1778], ["O", 0.8268, 0.2492, 0.6818], ["O", 0.4523, 0.975, 0.6215], ["O", 0.6272, 0.5098, 0.8655], ["O", 0.3888, 0.2406, 0.438], ["O", 0.3909, 0.478, 0.9805], ["O", 0.1694, 0.257, 0.0828], ["O", 0.8838, 0.9098, 0.0062], ["Hf", 0.9861, 0.761, 0.9704], ["O", 0.4091, 0.001, 0.3864], ["O", 0.2984, 0.6677, 0.7405], ["Hf", 0.9686, 0.5936, 0.199], ["O", 0.578, 0.6944, 0.6616], ["O", 0.08, 0.6745, 0.8267], ["O", 0.741, 0.4969, 0.0654], ["Nb", 0.4913, 0.8352, 0.0073], ["O", 0.2409, 0.8122, 0.2604], ["O", 0.9672, 0.3706, 0.8811], ["Nb", 0.0442, 0.2655, 0.4623], ["O", 0.8345, 0.7132, 0.5657]]}, "structure_after_r2scan": {"lattice_angstrom": [[11.405, -0.068, -0.342], [-0.068, 10.969, 0.271], [-0.342, 0.271, 11.813]], "sites_fractional": [["O", 0.8876, 0.7865, 0.827], ["O", 0.3938, 0.8919, 0.8922], ["Hf", 0.7888, 0.9339, 0.846], ["O", 0.9379, 0.4323, 0.158], ["Hf", 0.5831, 0.8819, 0.5863], ["O", 0.8527, 0.5049, 0.3281], ["O", 0.3319, 0.4311, 0.6915], ["O", 0.0607, 0.7325, 0.1325], ["O", 0.0748, 0.1983, 0.7588], ["O", 0.3708, 0.777, 0.1039], ["O", 0.9569, 0.1553, 0.1304], ["O", 0.661, 0.0896, 0.3208], ["Hf", 0.5137, 0.6644, 0.2058], ["O", 0.3516, 0.583, 0.228], ["O", 0.0844, 0.866, 0.7126], ["Hf", 0.6716, 0.5674, 0.6661], ["Hf", 0.8216, 0.4857, 0.8946], ["O", 0.5412, 0.6953, 0.028], ["Nb", 0.6088, 0.458, 0.4257], ["O", 0.9297, 0.2313, 0.3282], ["Hf", 0.559, 0.5159, 0.986], ["O", 0.1433, 0.2891, 0.323], ["Hf", 0.0511, 0.0403, 0.6567], ["Hf", 0.2281, 0.2921, 0.7724], ["O", 0.5338, 0.3125, 0.997], ["Nb", 0.3104, 0.8118, 0.4035], ["O", 0.4558, 0.7834, 0.3286], ["O", 0.3229, 0.1906, 0.9007], ["O", 0.2496, 0.4227, 0.4923], ["O", 0.9518, 0.1315, 0.5325], ["O", 0.234, 0.929, 0.4861], ["O", 0.924, 0.0384, 0.772], ["O", 0.9604, 0.5793, 0.9667], ["Hf", 0.5558, 0.9494, 0.3071], ["O", 0.4779, 0.9859, 0.141], ["O", 0.7732, 0.1054, 0.8872], ["Nb", 0.7855, 0.8644, 0.1203], ["Hf", 0.3349, 0.0608, 0.5573], ["O", 0.5824, 0.5036, 0.1656], ["O", 0.5478, 0.4324, 0.5947], ["O", 0.8499, 0.9303, 0.2717], ["Hf", 0.8073, 0.1201, 0.2453], ["Hf", 0.9543, 0.7377, 0.6794], ["O", 0.2546, 0.0037, 0.7262], ["Hf", 0.3495, 0.324, 0.0366], ["O", 0.1851, 0.5958, 0.0122], ["O", 0.7043, 0.9178, 0.6998], ["Hf", 0.8494, 0.834, 0.4319], ["O", 0.6178, 0.6084, 0.3548], ["O", 0.7319, 0.0428, 0.105], ["O", 0.6256, 0.825, 0.1929], ["O", 0.287, 0.6684, 0.484], ["Nb", 0.0977, 0.5035, 0.8876], ["Hf", 0.2171, 0.569, 0.618], ["O", 0.4406, 0.434, 0.4074], ["O", 0.1673, 0.8392, 0.9533], ["O", 0.7394, 0.2654, 0.1445], ["O", 0.1436, 0.544, 0.2525], ["O", 0.7451, 0.4769, 0.5351], ["Nb", 0.8967, 0.2167, 0.8156], ["O", 0.7704, 0.3115, 0.9068], ["O", 0.1706, 0.1598, 0.5503], ["O", 0.5445, 0.0589, 0.9336], ["Nb", 0.3942, 0.3537, 0.562], ["Hf", 0.4105, 0.0676, 0.8154], ["O", 0.9421, 0.895, 0.5584], ["O", 0.3688, 0.21, 0.686], ["O", 0.6759, 0.878, 0.4425], ["O", 0.9519, 0.6979, 0.3761], ["O", 0.8417, 0.5722, 0.7368], ["Hf", 0.9035, 0.5459, 0.4878], ["O", 0.0023, 0.3935, 0.5123], ["Hf", 0.6689, 0.1899, 0.9971], ["Hf", 0.2331, 0.8243, 0.8026], ["O", 0.0463, 0.6255, 0.584], ["Hf", 0.2826, 0.4238, 0.3091], ["O", 0.2237, 0.3886, 0.911], ["Hf", 0.7486, 0.4326, 0.1982], ["O", 0.6758, 0.8667, 0.9756], ["O", 0.67, 0.3486, 0.3386], ["O", 0.1226, 0.457, 0.7343], ["Nb", 0.2335, 0.6861, 0.1409], ["O", 0.8318, 0.7041, 0.156], ["O", 0.3595, 0.3255, 0.2042], ["Nb", 0.0357, 0.2888, 0.1794], ["O", 0.8329, 0.2741, 0.6915], ["O", 0.4713, 0.9942, 0.6669], ["O", 0.6394, 0.525, 0.8285], ["O", 0.3947, 0.2115, 0.4767], ["O", 0.3929, 0.4925, 0.0076], ["O", 0.16, 0.3059, 0.0924], ["O", 0.9006, 0.8946, 0.0121], ["Hf", 0.0135, 0.7598, 0.963], ["O", 0.4508, 0.9582, 0.4509], ["O", 0.2899, 0.6892, 0.7176], ["Hf", 0.9769, 0.6071, 0.2313], ["O", 0.5721, 0.7084, 0.6246], ["O", 0.0849, 0.6697, 0.8159], ["O", 0.7389, 0.5068, 0.0346], ["Nb", 0.506, 0.8829, 0.0246], ["O", 0.2195, 0.7996, 0.2727], ["O", 0.9746, 0.3754, 0.8829], ["Nb", 0.0417, 0.2472, 0.4588], ["O", 0.8177, 0.6963, 0.5526]]}, "run_times": ["r²SCAN and HSE06 on the channel's crystal in our DFT code (4 atoms): 11 s on 16 vCPUs (Intel Xeon).", "melt, quench and vibrations of the glass with PET-MAD, 6 runs (104 atoms): 2,087 to 2,902 s each on 4 vCPUs (AMD EPYC).", "r²SCAN relaxation of the glass in our DFT code, 6 runs (104 atoms): 132 to 905 s each on 16 vCPUs (AMD EPYC, Intel Xeon).", "levels of the glass in our DFT code, once with HSE06 and twice with dielectric-dependent PBE0, 6 runs (104 atoms): 396 to 592 s each on 16 vCPUs (AMD EPYC, Intel Xeon).", "melt and quench of the insulator on the channel with PET-MAD, 10 runs (281 atoms): 957 to 2,094 s each on 16 vCPUs (AMD EPYC).", "r²SCAN relaxation of the stack in our DFT code, 10 runs (371 atoms): 484 to 1,614 s each on 16 vCPUs (Intel Xeon)."]}